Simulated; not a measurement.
{"material": "amorphous Hf₈₁Ti₁₉ oxide", "family": "amorphous high-κ oxides", "design": {"base": "Hf", "second": "Ti", "second_percent": 19, "third": null, "third_percent": 0, "fourth": null, "fourth_percent": 0, "nitrogen": 0}, "nominal_atomic_percent": {"Hf": 27.0, "O": 66.67, "Ti": 6.33}, "method": "One cell of this glass, which learned potentials quenched from the melt and DFT then relaxed. One cell's values scatter about the glass's. Springs kept the hot anions from pairing. So fast a quench leaves more disorder than a real glass has, and the composition may really crystallise or unmix. VASP then calculated the cells in r²SCAN+rVV10 at one k-point, without spin. A cell counts as relaxed if no force is over 0.15 eV/Å. A learned potential proposes how the ions follow a strain or a field, and directions in which it slides are pinned. That can leave one cell's modulus a fifth too high. The moduli are Voigt's averages, an upper bound. Neighbours are counted within 1.32 times the cation's usual distance to its three nearest anions, and their means are over the cations. The mean bond length averages each kind of bond's median. The formation energy is from the elements' crystals and molecules, whose runs had their own cutoff and k-meshes, with no correction. The electrons' responses are plain r²SCAN's. The spectrum is of independent electrons on a finer mesh, with the empty bands raised by HSE06's shift. Tauc's line is fitted where α is 30,000 to 200,000 per cm, and no gap is given where it ends well below the cells' lowest transitions. The index is at 633 nm, from ε∞ in a finite field, with that spectrum's dispersion.", "check_against_measurements": {"summary": "Against measurements on dense films and bulk glasses of oxides and oxynitrides, this method's mean error, and its root-mean-square error in a change, were: density 1% low and 5% (45 cases); Young's modulus 18% low and 21% (29 cases); index 1% high and 3% (34 cases); dielectric constant κ 3% low and 37% (76 cases); Tauc gap 13% low and 23% (31 cases, and 1 with no value). Over amorphous materials of all sorts, they were 1% high and 2% for 50 bond lengths, and 1% high and 13% for 53 coordination numbers. No formation energy or thermal conductivity was compared.", "properties": {"density": {"bar": "met", "least_change_taken_as_resolved": "12%"}, "Young's modulus": {"bar": "missed, with an error in a change of 21% (23% among films), against a bar of 11% and 64% for predicting no change", "least_change_taken_as_resolved": "26%"}, "refractive index": {"bar": "missed, with an error in a change of 4.1% among films, against a bar of 3.5% and 19% for predicting no change", "least_change_taken_as_resolved": "7%"}, "dielectric constant κ": {"bar": "missed, with an error in a change of 37% (45% among films), against a bar of 15% and 90% for predicting no change", "least_change_taken_as_resolved": "57%"}, "Tauc gap": {"bar": "missed, with an error in a change of 23%, against a bar of 9% and 39% for predicting no change", "least_change_taken_as_resolved": "26%"}, "mean bond length": {"bar": "missed, with an error in a change of 2.7% among films, against a bar of 2% and 22% for predicting no change", "least_change_taken_as_resolved": "4%"}, "mean coordination number": {"bar": "missed, with an error in a change of 13% (15% among films), against a bar of 10% and 69% for predicting no change", "least_change_taken_as_resolved": "17%"}}}, "atoms_in_the_cell": {"Hf": 27, "O": 66, "Ti": 6}, "density_g_per_cm3": 8.66, "youngs_modulus_gpa": 155.535, "mean_coordination": 6.333, "mean_bond_length_angstrom": 2.072, "formation_energy_ev_per_atom": -3.667, "static_dielectric_constant": 19.988, "refractive_index": 2.151, "tauc_gap_ev": 4.437, "bulk_modulus_gpa": 137.912, "shear_modulus_gpa": 59.272, "electronic_dielectric_constant": 4.473, "hse06_gap_between_levels_at_gamma_ev": 4.659, "failures": [], "structure_from_the_learned_potential": {"cubic_cell_side_angstrom": 10.603, "positions_angstrom": {"Hf": [[0.123, 10.301, 9.516], [7.747, 6.98, 0.211], [6.032, 9.662, 10.176], [7.37, 1.569, 2.296], [8.396, 0.237, 6.274], [9.494, 5.088, 2.195], [2.667, 10.083, 1.267], [9.628, 7.527, 4.81], [5.255, 2.068, 7.92], [8.837, 7.862, 7.911], [4.07, 6.525, 9.3], [5.932, 4.559, 2.482], [3.566, 6.926, 2.239], [6.732, 2.974, 5.325], [3.926, 1.676, 3.852], [8.256, 1.992, 9.094], [1.676, 4.716, 3.877], [6.119, 6.662, 5.227], [2.043, 2.438, 8.865], [9.788, 2.436, 4.211], [6.034, 8.916, 2.994], [10.519, 2.296, 0.926], [1.145, 10.036, 5.015], [2.875, 7.412, 5.846], [10.298, 4.539, 6.499], [7.13, 4.993, 8.313], [3.11, 9.53, 8.498]], "O": [[2.907, 7.552, 7.877], [8.389, 3.381, 2.864], [9.881, 1.081, 2.608], [0.668, 3.366, 5.168], [6.633, 3.28, 9.145], [6.024, 0.331, 1.315], [3.247, 2.624, 7.186], [4.102, 4.958, 2.029], [9.013, 3.938, 8.206], [7.793, 10.073, 2.767], [6.097, 2.933, 1.135], [5.803, 2.609, 3.472], [2.657, 6.528, 3.938], [5.453, 6.87, 3.1], [6.387, 0.904, 9.443], [0.906, 3.883, 7.973], [7.911, 1.387, 4.519], [2.998, 6.725, 0.287], [1.733, 0.495, 8.392], [8.733, 3.6, 5.595], [0.687, 6.196, 9.723], [6.675, 9.809, 6.192], [0.992, 8.047, 5.415], [5.072, 1.592, 5.723], [7.556, 8.559, 9.344], [8.965, 0.212, 8.238], [6.496, 4.842, 4.449], [4.218, 8.885, 2.049], [9.707, 9.559, 0.522], [1.186, 0.759, 0.68], [9.688, 6.434, 6.592], [2.291, 0.328, 3.689], [8.492, 1.657, 0.557], [6.052, 5.999, 9.754], [1.748, 8.339, 1.935], [1.348, 3.535, 10.473], [5.707, 3.908, 6.884], [1.837, 5.387, 6.0], [4.014, 10.496, 10.369], [3.987, 2.389, 9.596], [2.821, 9.619, 6.205], [3.476, 4.886, 8.356], [4.78, 8.283, 5.213], [4.609, 0.079, 7.693], [9.548, 4.137, 0.402], [9.094, 8.938, 6.18], [1.108, 5.728, 1.928], [7.497, 5.561, 1.656], [6.626, 8.377, 1.097], [10.358, 1.871, 9.463], [0.362, 3.439, 2.675], [10.484, 8.619, 8.522], [1.849, 9.141, 10.139], [10.343, 9.116, 3.641], [7.049, 6.594, 6.988], [4.783, 8.424, 9.217], [3.209, 3.494, 4.401], [9.589, 6.975, 1.222], [7.644, 7.681, 4.207], [5.115, 10.515, 3.956], [4.352, 5.92, 6.011], [10.18, 5.658, 4.086], [7.295, 1.808, 7.102], [3.669, 1.522, 1.825], [8.651, 6.183, 9.18], [10.317, 0.78, 5.483]], "Ti": [[0.946, 7.104, 0.766], [0.024, 4.591, 9.547], [4.989, 10.152, 5.866], [9.501, 9.923, 2.242], [3.399, 4.418, 6.633], [4.908, 1.697, 0.471]]}}, "structure_relaxed_by_dft": {"cubic_cell_side_angstrom": 10.572, "positions_angstrom": {"Hf": [[0.152, 10.31, 9.462], [7.581, 6.876, 0.225], [6.011, 9.631, 10.125], [7.334, 1.569, 2.292], [8.381, 0.225, 6.265], [9.439, 5.082, 2.205], [2.668, 10.099, 1.257], [9.595, 7.484, 4.828], [5.237, 2.055, 7.898], [8.846, 7.822, 7.937], [4.053, 6.477, 9.214], [5.724, 4.587, 2.541], [3.421, 6.983, 2.22], [6.762, 2.952, 5.305], [3.943, 1.636, 3.87], [8.245, 2.004, 9.066], [1.847, 4.682, 3.742], [6.1, 6.638, 5.211], [2.02, 2.464, 8.851], [9.831, 2.402, 4.171], [6.009, 8.861, 2.996], [10.513, 2.333, 0.916], [1.15, 10.006, 5.03], [2.856, 7.387, 5.82], [10.338, 4.533, 6.396], [7.134, 4.948, 8.249], [3.105, 9.485, 8.481]], "O": [[2.876, 7.52, 7.846], [8.454, 3.297, 2.815], [9.995, 1.033, 2.585], [0.747, 3.345, 5.079], [6.606, 3.268, 9.129], [6.008, 0.357, 1.284], [3.235, 2.58, 7.176], [3.719, 4.848, 2.386], [8.979, 3.921, 8.152], [7.778, 10.033, 2.689], [6.02, 2.991, 1.158], [5.785, 2.617, 3.474], [2.517, 6.608, 3.936], [5.352, 6.764, 3.016], [6.386, 0.906, 9.396], [0.9, 3.926, 7.948], [7.912, 1.348, 4.473], [3.118, 6.643, 0.289], [1.739, 0.495, 8.348], [8.759, 3.554, 5.539], [0.653, 6.285, 9.739], [6.652, 9.76, 6.227], [0.953, 8.043, 5.472], [5.086, 1.558, 5.724], [7.574, 8.532, 9.366], [8.963, 0.223, 8.227], [6.496, 4.822, 4.417], [4.176, 8.902, 2.094], [9.969, 9.378, 0.584], [1.275, 0.862, 0.565], [9.673, 6.401, 6.604], [2.29, 0.323, 3.686], [8.504, 1.594, 0.565], [6.017, 5.935, 9.691], [1.735, 8.368, 1.939], [1.335, 3.61, 10.43], [5.726, 3.886, 6.844], [1.854, 5.352, 5.943], [4.019, 10.452, 10.326], [3.959, 2.371, 9.575], [2.857, 9.578, 6.167], [3.464, 4.819, 8.303], [4.783, 8.256, 5.102], [4.603, 0.077, 7.68], [9.501, 4.138, 0.386], [9.016, 8.882, 6.188], [1.0, 5.858, 1.88], [7.382, 5.472, 1.693], [6.522, 8.33, 1.088], [10.348, 1.908, 9.412], [0.424, 3.477, 2.618], [10.505, 8.634, 8.449], [1.87, 9.108, 10.118], [10.291, 9.09, 3.678], [7.033, 6.58, 6.96], [4.796, 8.378, 9.141], [3.277, 3.433, 4.558], [9.405, 6.972, 1.259], [7.593, 7.66, 4.165], [5.164, 10.504, 3.938], [4.337, 5.904, 5.973], [10.118, 5.626, 4.098], [7.295, 1.803, 7.071], [3.679, 1.512, 1.84], [8.621, 6.139, 9.193], [10.3, 0.773, 5.501]], "Ti": [[0.714, 7.272, 0.768], [0.008, 4.66, 9.514], [4.982, 10.113, 5.862], [9.512, 9.876, 2.244], [3.387, 4.359, 6.551], [4.899, 1.716, 0.468]]}}, "run_times": ["melt and quench on the learned potential PET-MAD-S 1.6 (with VASP's single points, to correct its pressure), 6 runs (99 to 102 atoms): 4,726 to 9,764 s each on 4 vCPUs (AMD EPYC, Intel Xeon).", "r²SCAN+rVV10 relaxation in VASP, 6 runs (99 to 102 atoms): 423 to 1,120 s each on 16 vCPUs (AMD EPYC, Intel Xeon).", "r²SCAN response to a field in VASP, 4 runs (99 to 102 atoms): 1,260 to 2,287 s each on 16 vCPUs (AMD EPYC).", "r²SCAN+rVV10 force constants in VASP, 4 runs (99 to 102 atoms): 701 to 1,479 s each on 16 vCPUs (AMD EPYC, Intel Xeon).", "r²SCAN+rVV10 elastic constants in VASP, 6 runs (99 to 102 atoms): 1,144 to 3,118 s each on 16 vCPUs (AMD EPYC, Intel Xeon).", "HSE06 levels in VASP, 4 runs (99 to 102 atoms): 203 to 546 s each on 16 vCPUs (AMD EPYC, Intel Xeon).", "r²SCAN optical spectrum in VASP, 4 runs (99 to 102 atoms): 660 to 1,753 s each on 16 vCPUs (AMD EPYC, Intel Xeon)."]}